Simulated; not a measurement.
{"property": "binding of a point defect to a dislocation", "host": "SiC", "host_structure": "zinc-blende", "dislocation": "perfect screw dislocation", "burgers_vector": "1/2⟨110⟩, 3.08 Å long", "line": "⟨110⟩", "form": "glide set, reconstructed with a double period, which in r²SCAN lies 0.05 eV/Å above the lowest form found", "defect": "interstitial O", "series": ["Interstitials at the perfect screw dislocation (glide set) in 3C-SiC, by defect", "Interstitial O at the dislocations of 3C-SiC, by dislocation"], "definition": "The defect's energy in the perfect crystal less that at its best place found at the core, each over the same cell without it, so that a positive value means attraction. The defect is defined by the atoms added and removed, and may take any shape. The main value has the Fermi level at the middle of each method's own gap, and on each side the charge that HSE06 makes stable there, among those found. The cores' own bands keep their filling.", "cell": "A periodic cell of 576 atoms, 12.3 Å long along the line, has two straight dislocations of opposite sign. Each lies 15 Å from the nearest other, and the cell was strained to cancel its mean stress, except along the line. They were begun undissociated, and the cell is too small for widely split partials. One dislocation takes the defect.", "method": "Plane-wave PAW DFT in our DFT code, at 0 K, with no vibrations or spin–orbit coupling. Every run has a cutoff of 330 eV (the middle of its fade, and below the program's default for many elements) and Gaussian smearing of 0.01 eV. r²SCAN relaxed the structures, at its own lattice. The values in HSE06 and a dielectric-dependent r²SCAN hybrid (15.3% exact exchange, which is 1/ε∞ in r²SCAN) are single points on those. Each supercell's energy follows our DFT code's search for lower electronic states, magnetic ones included. The reference is a perfect supercell of 576 atoms with the same length along the line. Forces are under 0.02 eV/Å, at the k-point (¼, ¼, ¼). Charged cells have Kumagai and Oba's correction, with r²SCAN's static permittivity (a mean of 9.8), and the two cells are aligned by the potential at the atoms farthest from the cores. A charge counts only where our own test finds its carriers bound to the defect, and not spread through the cell or along a core. A carrier that only a hybrid's own relaxation would trap is missed.", "search": "At the core the learned potential PET-MAD made 96 relaxations, from unlike hollows and other places and from random leaps. At each charge of the main search another learned potential relaxed 76 starts. In 24 more in all, the interstitial had changed places with a near atom. DFT relaxed 3 structures: the lowest of those, and at other charges its own lowest and some with a bond opened. The perfect crystal was searched likewise, with 15 in DFT.", "known_errors": "This kind of calculation missed its small check against measurements. In Si, r²SCAN binds neutral O 44% and neutral B 90% more strongly than measured, and neutral Au 53% more weakly, though measurements average over sites. A weaker check of sites, mostly against images of nitride alloys, passed with 9 of 10: in eight cases in GaN, AlN and diamond (four from one experiment) r²SCAN puts the solute on the observed side of the core, as its size alone would, and in GaN it picks the dislocation that gathers more Al, but not the one that gathers more Mg. Binding energies in other hosts, and the charge levels, are unchecked. In 15 repeats, a cell with 1.8 times the atoms changed r²SCAN's binding by 0.025 eV (3%) on average, and by up to 0.08 eV (20%) for a charged dopant in GaAs. In 5, a longer line changed it by 0.016 eV (1%) on average. In 29 random cases, two searches from different seeds, one twice as wide and neither with exchanges of atoms, gave main values within 0.05 eV in 25. For a vacancy and an interstitial in SiC they differed by 0.6 and 0.7 eV (19 and 66%). In 6 cases the energy at some charge differed by over 0.1 eV, so the other charges and the levels are less sure. On 67 bindings in 14 semiconductors, r²SCAN in VASP differed by 0.024 eV (2%) on average, and at most by 0.18 eV (43%), for Cu in InP. That leaves out five in which VASP ended in another spin state, and those in which it gave no value. In 58 tests of r²SCAN, PBEsol and RPBE on small cells, these settings gave forces within 0.5% of those at 600 eV with the default cores.", "charge": {"at_the_core": 0, "in_the_perfect_crystal": 0}, "binding_energy_eV": {"r²SCAN": 5.92, "HSE06": 5.77, "dielectric-dependent r²SCAN hybrid": 6.0}, "agreement": "All find attraction. They span 0.23 eV, or 4% of their mean size.", "by_charge": {"+2": {"r²SCAN at the core": "leaves holes in a band", "r²SCAN in the perfect crystal": "leaves holes in a band"}, "+1": {"r²SCAN at the core": "not calculated", "r²SCAN in the perfect crystal": "1 C + 2 Si at 1.40–1.75 Å, 1.0 μB"}, "0": {"r²SCAN at the core": "2 Si at 1.66 Å, 0.0 μB", "r²SCAN in the perfect crystal": "1 C + 1 Si at 1.40–1.58 Å, 0.0 μB", "binding_eV": {"r²SCAN": 5.92, "HSE06": 5.77}}, "−1": {"r²SCAN at the core": "not calculated", "r²SCAN in the perfect crystal": "4 Si + 1 C at 1.78–2.16 Å, 1.0 μB, and metastable, as freeing carriers to a band gains 1.57 eV"}, "−2": {"r²SCAN at the core": "leaves electrons in a band", "r²SCAN in the perfect crystal": "4 Si at 1.79 Å, 0.0 μB, and metastable, as freeing carriers to a band gains 0.49 eV"}}, "charge_levels": {"about": "Transitions between the charges that count, in eV above the perfect crystal's valence edge, so with no shallow, hydrogen-like ones. HSE06 has only the charges that r²SCAN makes stable, or nearly so, in or near its gap, at the core or in the crystal. The core's are given only within the window in which the clean core stays neutral, as judged by the clean array's bands and by opening a bond to trap two carriers.", "r²SCAN": {"crystal's_gap": 1.72, "in_the_perfect_crystal": {"+1/0": 0.09}, "window": [0.28, 1.72], "at_the_core": "none found", "binding_eV_with_the_Fermi_level_at_the_window's_ends": [5.92, 5.92]}, "HSE06": {"crystal's_gap": 2.23, "in_the_perfect_crystal": {"+1/0": 0.41}, "window": [0.49, 2.23], "at_the_core": "none found", "binding_eV_with_the_Fermi_level_at_the_window's_ends": [5.77, 5.77]}}, "structures_in_r²SCAN": {"about": "Of the main states. Atoms are given in Å from the guest, with z along the line, and at the core y normal to {111}. The crystal's nearest neighbours are 1.89 Å apart. An interstitial's clean site is the six nearest atoms of the clean cell. A Löwdin charge depends on its basis, and suits only a comparison of the two places.", "clean_core": {"period_ang": 6.16, "in_6.16_ang_of_line": {"rings_of_3_4_5_or_7_atoms": {"5": 4, "7": 8}, "atoms_without_their_four_usual_neighbours": {"C bonded to 1 C and 3 Si": 2, "Si bonded to 3 C and 1 Si": 2}}, "shortest_and_longest_bonds_ang": {"Si–C": [1.82, 2.04], "C–C": [1.68, 1.68], "Si–Si": [2.52, 2.52]}, "least_and_greatest_bond_angle_deg": [89, 128]}, "at_the_core": {"ang_from_the_core's_middle": 0.2, "clean_site's_Voronoi_volume_percent_over_the_crystal's": 5.5, "electron's_potential_energy_at_the_clean_site_over_the_far_atoms'_eV": -0.23, "nearest_atoms": "2 Si at 1.66 Å", "host_atoms_that_moved_over_0.3_bonds": 0, "Lowdin_charge_e": -0.8, "moment_added_to_the_cell_muB": 0.0, "atoms": ["O 0.00 0.00 0.00", "Si -0.61 0.45 1.48", "Si -0.64 0.40 -1.48", "C 0.66 -0.45 2.41", "C 0.64 -0.48 -2.41", "Si 2.27 0.23 -1.36", "Si 0.57 -2.23 1.36", "C -2.34 -0.28 -1.28", "C -0.56 2.29 1.28", "C -2.29 -0.26 1.82", "C -0.57 2.24 -1.82", "Si 2.33 0.26 1.92", "Si 0.57 -2.30 -1.93", "C 3.11 -0.38 0.24", "C 2.18 2.12 -0.82", "C -1.22 -2.80 0.83", "C 1.43 -2.81 -0.24", "Si 1.25 2.79 0.87", "Si -2.18 -2.16 -0.86", "Si -3.22 0.36 0.22", "Si -1.47 2.90 -0.23"]}, "in_the_perfect_crystal": {"nearest_atoms": "1 C + 1 Si at 1.40–1.58 Å", "host_atoms_that_moved_over_0.3_bonds": 0, "Lowdin_charge_e": -0.58, "moment_added_to_the_cell_muB": 0.0, "relaxation_volume_from_the_cell's_pressure_ang3": 10.3, "atoms": ["O 0.00 0.00 0.00", "C -0.25 1.31 -0.43", "Si -0.23 -1.51 -0.40", "Si 1.58 1.62 -0.42", "Si -1.16 1.62 1.16", "C 0.68 -1.90 1.19", "C -2.05 -1.79 -0.43", "C 0.65 -1.79 -1.99", "C 2.40 0.84 1.11", "C -0.24 0.84 2.64", "Si -1.16 1.55 -2.01", "Si 2.40 -1.09 1.12", "Si -0.23 -1.09 2.64", "C 2.40 0.83 -1.94", "C -2.88 0.83 1.11", "Si -2.88 -1.07 1.11", "Si 2.41 -1.07 -1.94"]}}, "run_times": ["r²SCAN relaxation of the host alone in the dipole's cell, with a search for lower electronic states, in our DFT code (576 atoms): 334 s on 16 vCPUs (AMD EPYC).", "a search of a defect's sites and shapes, with the learned potential PET-MAD, 2 runs (576 atoms): 459 to 630 s each on 16 vCPUs (AMD EPYC).", "r²SCAN relaxation of the defect in the dipole's cell, with a search for lower electronic states, in our DFT code, 3 runs (577 atoms): 19 to 39 s each on one H100.", "relaxations with a learned potential, and not DFT, 12 runs (577 atoms): 7 to 31 s each on one shared H100.", "HSE06 single point of the defect in the dipole's cell, with a search for lower electronic states, in our DFT code (577 atoms): 32 s on one H100.", "HSE06 single point of the host alone in the dipole's cell, with a search for lower electronic states, in our DFT code (576 atoms): 31 s on one H100.", "r²SCAN relaxation of carriers that the clean core traps, in the dipole's cell, with a search for lower electronic states, in our DFT code, 4 runs (576 atoms): 308 to 1,838 s each on 16 vCPUs (AMD EPYC).", "HSE06 single point of carriers that the clean core traps, in the dipole's cell, with a search for lower electronic states, in our DFT code (576 atoms): 28 s on one H200.", "HSE06 single point of carriers that the clean core traps, in the dipole's cell, with a search for lower electronic states, in our DFT code (576 atoms): 31 s on one H100.", "dielectric-dependent r²SCAN hybrid single point of the defect in the dipole's cell, with a search for lower electronic states, in our DFT code (577 atoms): 40 s on one H100.", "dielectric-dependent r²SCAN hybrid single point of the host alone in the dipole's cell, with a search for lower electronic states, in our DFT code (576 atoms): 40 s on one H200.", "r²SCAN relaxation of the host alone in the perfect supercell, with a search for lower electronic states, in our DFT code (576 atoms): 245 s on 16 vCPUs (AMD EPYC).", "r²SCAN relaxation of the defect in the perfect supercell, with a search for lower electronic states, in our DFT code, 15 runs (577 atoms): 19 to 80 s each on one H100.", "HSE06 single point of the defect in the perfect supercell, with a search for lower electronic states, in our DFT code, 3 runs (577 atoms): 31 to 33 s each on one H100.", "HSE06 single point of the host alone in the perfect supercell, with a search for lower electronic states, in our DFT code (576 atoms): 29 s on one H200.", "dielectric-dependent r²SCAN hybrid single point of the defect in the perfect supercell, with a search for lower electronic states, in our DFT code (577 atoms): 41 s on one H100.", "dielectric-dependent r²SCAN hybrid single point of the host alone in the perfect supercell, with a search for lower electronic states, in our DFT code (576 atoms): 36 s on one H200."]}